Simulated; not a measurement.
{"formula": "Y2Fe5Al5", "space_group": "Pmmm", "property": "electric field gradients and quadrupole couplings", "method": {"name": "r²SCAN", "program": "dft", "known_error": "In our tests on 74 crystals, none a known magnet or with a U, 83 quadrupole couplings lay typically 10% from the measured ones, but small ones can be far off, and in four salts with nearly degenerate d orbitals Fe's Mössbauer splittings were mostly 1.6 to 3 times too large."}, "notes": ["The gradients are for atoms at rest. Vzz is the tensor's principal value of largest size. A coupling is the size of eQVzz/h, for the isotope's tabulated quadrupole moment Q (Stone, IAEA, INDC(NDS)-0833, 2021). A site's number counts its element's sites in the structure's order.", "The gradients are those of the magnetic state, whose order, uneven filling of the orbitals or slight distortion can give a site a gradient or an asymmetry that the structure's symmetry forbids. Where it makes a site's atoms differ, the largest is given. An NQR line leaves out the hyperfine field of that order, which would split it.", "The remaining notes are on the crystal's structure and ground state.", "r²SCAN puts the magnetic metals Cr, Fe and Co too low in energy beside many of their compounds, so one that has been made can seem unstable, most of all where that element is among its competing phases.", "r²SCAN can give a metal moments that are too large, or that the real one lacks, and can choose the wrong order."], "caution": "Some of these results are doubtful; see the notes after them.", "structure": {"cell": {"a": 4.137, "b": 5.176, "c": 9.102}, "sites": [["Y", "1a", 0, 0, 0], ["Y", "1g", 0, 0.5, 0.5], ["Fe", "1d", 0.5, 0, 0.5], ["Fe", "4v", 0.5, 0.247, 0.2569], ["Al", "1f", 0.5, 0.5, 0], ["Al", "2q", 0, 0, 0.3315], ["Al", "2r", 0, 0.5, 0.1825]], "relaxed_in": "r²SCAN", "starting_structure": "a calculated one from the Alexandria database"}, "values": {"sites": {"Y1": {"Vzz_1e21_V_per_m2": -2.2, "asymmetry": 0.56}, "Y2": {"Vzz_1e21_V_per_m2": 0.88, "asymmetry": 0.5}, "Fe1": {"Vzz_1e21_V_per_m2": -7.38, "asymmetry": 0.13}, "Fe2": {"Vzz_1e21_V_per_m2": -5.42, "asymmetry": 0.38}, "Al1": {"Vzz_1e21_V_per_m2": 1.25, "asymmetry": 0.54, "Vzz_axis": "along a", "isotope": "27Al", "quadrupole_coupling_size_MHz": 4.43, "highest_NQR_line_MHz": 1.26}, "Al2": {"Vzz_1e21_V_per_m2": -3.18, "asymmetry": 0.2, "Vzz_axis": "along a", "isotope": "27Al", "quadrupole_coupling_size_MHz": 11.3, "highest_NQR_line_MHz": 3.36}, "Al3": {"Vzz_1e21_V_per_m2": -2.12, "asymmetry": 0.7, "Vzz_axis": "along a", "isotope": "27Al", "quadrupole_coupling_size_MHz": 7.51, "highest_NQR_line_MHz": 2.09}}}, "ground_state": {"method": "r²SCAN", "program": "dft", "energy_above_hull_meV_per_atom": 86, "magnetic_order": "antiferromagnetic"}, "notes_on_the_results": {"notes": ["By Löwdin's projections, Al1's p orbital along the axis of Vzz holds 0.72 electrons, and the two across it 0.93 each on average; Al2's p orbital along the axis of Vzz holds 1.01 electrons, and the two across it 0.80 each on average; Al3's p orbital along the axis of Vzz holds 0.91 electrons, and the two across it 0.81 each on average. These counts move charge from anions to cations, so they compare only between sites with like neighbours, and to about 0.03 electron. In our tests such counts followed large changes of a gradient, but not always those of about 10%.", "At Y1, Y2, Fe1 and Fe2, a coarser mesh of k-points may change the gradient by up to a quarter, or by 0.04 × 10²¹ V/m² where it is small."]}, "run_times": {"this_property": ["r²SCAN single point with electric field gradients, 2 runs (24 atoms, spin-polarised): 63 s (224 k-points) and 2.1 min (504 k-points) on 16 vCPUs (AMD EPYC).", "r²SCAN single point (24 atoms, 224 k-points, spin-polarised): 91 s on 16 vCPUs (AMD EPYC).", "Together these used 74 vCPU-minutes."]}}